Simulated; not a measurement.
{"formula": "C5H4N2O2", "space_group": "Pnma", "property": "electric field gradients and quadrupole couplings", "method": {"name": "r²SCAN+rVV10", "program": "dft", "known_error": "In our tests on 74 crystals, 83 quadrupole couplings of various elements lay typically 10% from the measured ones, and within 25% four times in five, though small ones can be far off."}, "notes": ["The gradients are for atoms at rest. Vzz is the tensor's principal value of largest size. A coupling is the size of eQVzz/h, for the isotope's tabulated quadrupole moment Q (Stone, IAEA, INDC(NDS)-0833, 2021). A site's number counts its element's sites in the structure's order.", "Our tests had no ²H, and no ¹⁴N in a molecule. Where water or a CH₃, NH₃ or NH₄ group turns, a measured coupling is an average, and can be far smaller.", "The remaining notes are on the crystal's structure and ground state.", "In a crystal of molecules, the gap in r²SCAN+rVV10 was typically 35 to 45% narrower than by G₀W₀ in our tests."], "values": {"sites": {"C1": {"Vzz_1e21_V_per_m2": 3.52, "asymmetry": 0.7}, "C2": {"Vzz_1e21_V_per_m2": 3.85, "asymmetry": 0.73}, "C3": {"Vzz_1e21_V_per_m2": 3.65, "asymmetry": 0.69}, "C4": {"Vzz_1e21_V_per_m2": 3.19, "asymmetry": 0.61}, "C5": {"Vzz_1e21_V_per_m2": 2.32, "asymmetry": 0.53}, "H1": {"Vzz_1e21_V_per_m2": 1.63, "asymmetry": 0.21, "isotope": "2H", "quadrupole_coupling_size_MHz": 0.113, "highest_NQR_line_MHz": 0.09}, "H2": {"Vzz_1e21_V_per_m2": 2.57, "asymmetry": 0.04, "isotope": "2H", "quadrupole_coupling_size_MHz": 0.178, "highest_NQR_line_MHz": 0.135}, "H3": {"Vzz_1e21_V_per_m2": 2.74, "asymmetry": 0.03, "isotope": "2H", "quadrupole_coupling_size_MHz": 0.19, "highest_NQR_line_MHz": 0.144}, "H4": {"Vzz_1e21_V_per_m2": 2.77, "asymmetry": 0.06, "isotope": "2H", "quadrupole_coupling_size_MHz": 0.191, "highest_NQR_line_MHz": 0.146}, "O1": {"Vzz_1e21_V_per_m2": 11.9, "asymmetry": 0.08, "isotope": "17O", "quadrupole_coupling_size_MHz": 7.37, "highest_NQR_line_MHz": 2.21}, "O2": {"Vzz_1e21_V_per_m2": -14.9, "asymmetry": 0.09, "isotope": "17O", "quadrupole_coupling_size_MHz": 9.25, "highest_NQR_line_MHz": 2.77}, "N1": {"Vzz_1e21_V_per_m2": -8.61, "asymmetry": 0.44, "Vzz_axis": "at 59° to its shortest bond (to C)", "isotope": "14N", "quadrupole_coupling_size_MHz": 4.25, "highest_NQR_line_MHz": 3.66}, "N2": {"Vzz_1e21_V_per_m2": -10.8, "asymmetry": 0.5, "Vzz_axis": "at 57° to its shortest bond (to C)", "isotope": "14N", "quadrupole_coupling_size_MHz": 5.32, "highest_NQR_line_MHz": 4.65}}}, "structure": {"cell": {"a": 11.278, "b": 6.087, "c": 7.264}, "sites": [["C", "4c", 0.0343, 0.25, 0.1467], ["C", "4c", 0.2304, 0.25, 0.6796], ["C", "4c", 0.3127, 0.25, 0.3921], ["C", "4c", 0.3439, 0.25, 0.756], ["C", "4c", 0.4251, 0.25, 0.4703], ["H", "4c", 0.091, 0.25, 0.3963], ["H", "4c", 0.1514, 0.25, 0.765], ["H", "4c", 0.2986, 0.25, 0.2447], ["H", "4c", 0.3558, 0.25, 0.9043], ["O", "4c", 0.0114, 0.25, 0.3243], ["O", "4c", 0.1335, 0.25, 0.0798], ["N", "4c", 0.2159, 0.25, 0.4974], ["N", "4c", 0.4409, 0.25, 0.6524]], "relaxed_in": "r²SCAN+rVV10", "starting_structure": "a measured one from the Crystallography Open Database"}, "ground_state": {"method": "r²SCAN+rVV10", "program": "dft", "energy_above_hull_meV_per_atom": 244, "magnetic_order": "none"}, "notes_on_the_results": {"notes": ["By Löwdin's projections, N1's p orbital along the axis of Vzz holds 1.54 electrons, and the two across it 1.16 each on average; N2's p orbital along the axis of Vzz holds 1.62 electrons, and the two across it 1.11 each on average. These counts move charge from anions to cations, so they compare only between sites with like neighbours, and to about 0.03 electron. In our tests such counts followed large changes of a gradient, but not always those of about 10%.", "The remaining notes are on the crystal's structure and ground state.", "Its volume ends 5% smaller than in the measured structure from which it began. The calculation leaves out thermal and zero-point expansion.", "Another structure of this formula, a measured one (COD 2237770) in space group P2_1/m, made of separate C₅H₄O₂N₂ molecules whose atoms are bonded differently, lies 15 meV per atom below the crystal."]}, "run_times": {"this_property": ["r²SCAN+rVV10 single point with electric field gradients (52 atoms, 90 k-points): 18 s on 16 vCPUs (Intel Xeon).", "r²SCAN+rVV10 single point (52 atoms, 90 k-points): 31 s on 16 vCPUs (Intel Xeon).", "Together these used 13 vCPU-minutes."]}}